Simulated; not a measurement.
{"formula": "SrSeO4", "space_group": "P2_1/c", "property": "the band gap in LAK, TASK, mTASK or HLE17, semilocal stand-ins for a hybrid", "method": {"name": "a meta-GGA made for gaps, starting from the crystal as relaxed in r²SCAN", "program": "VASP 6.6.1", "settings": {"functional": "HLE17"}, "run_in": "HLE17", "in_general": "Each meta-GGA is self-consistent on the ground state's structure and magnetic order, without spin–orbit coupling. Against measured gaps, our mean signed errors for s–p semiconductors and for insulators over 4.5 eV were: TASK +0.1 and −0.5 eV, mTASK +0.4 and +0.5, LAK −0.2 and −2.4, HLE17 −0.3 and −1.7, and r²SCAN −0.6 and −2.5. All were low for oxides with empty d shells, and TASK averaged −0.7 in oxides and fluorides. VASP gives the levels, and our own scripts find the band edges. Any check in GPAW calls Libxc through a wrapper of our own for LAK and HLE17, and makes some of its PAW files afresh.", "caveats": ["HLE17's authors scaled its exchange and correlation empirically, partly to match semiconductors' measured band gaps, and this crystal may have been among those used."]}, "structure": {"cell": {"a": 6.871, "b": 7.355, "c": 8.665, "beta": 127.03}, "sites": [["Sr", "4e", 0.1787, 0.1567, 0.2795], ["Se", "4e", 0.3085, 0.665, 0.1935], ["O", "4e", 0.1165, 0.6621, 0.6148], ["O", "4e", 0.1913, 0.5047, 0.2469], ["O", "4e", 0.3287, 0.6099, 0.0194], ["O", "4e", 0.4108, 0.2152, 0.1241]], "relaxed_in": "r²SCAN", "starting_structure": "a measured one from the Crystallography Open Database"}, "values": {"band_gap_in_HLE17_in_eV": 4.56, "excess_of_the_least_direct_gap_over_the_band_gap_in_HLE17_in_eV": 0}, "notes_on_the_results": {"notes": ["Band gap in HLE17, by VASP, on the structure that r²SCAN gave: 4.56 eV, direct, at Γ.", "Band gap in r²SCAN itself, by our DFT code in the ground state: 4.67 eV, indirect, from the zone-boundary point k = (0.5, 0, 0) to Γ. Here k is in the reciprocal axes of the conventional cell."]}, "run_times": {"this_calculation": ["VASP, HLE17 ground state and band-edge search (24 atoms, 36 k-points): 11 min on 16 vCPUs (Intel Xeon)."]}}